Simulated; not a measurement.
{"formula": "ThPu2O6", "space_group": "P-3m1", "property": "altermagnetism and spin splitting", "method": {"name": "r²SCAN+U (U = 1 eV on Pu)", "program": "dft", "known_error": "Its classing of a given order agreed with a second analysis for all 137 antiferromagnets in our tests, so it is as sure as the calculated order and structure."}, "notes": ["In the calculated order, spins are opposed in all of the Pu–Pu pairs at 3.82 Å and in none at 3.86 Å. The real crystal's pattern can be another.", "The values leave out spin–orbit coupling.", "The remaining notes are on the crystal's structure and ground state.", "The moments on plutonium are the spins alone, without the orbital moment, which opposes the spin and is usually as large or larger. The real moments on plutonium, and their order, may be quite different, or they may vanish.", "r²SCAN+U can choose the wrong magnetic order, or give one to a crystal that really has none."], "structure": {"cell": {"a": 3.865, "c": 9.524}, "sites": [["Th", "1a", 0, 0, 0], ["Pu", "2d", "1/3", "2/3", 0.3372], ["O", "2c", 0, 0, 0.2585], ["O", "2d", "1/3", "2/3", 0.0876], ["O", "2d", "1/3", "2/3", 0.5849]], "relaxed_in": "r²SCAN+U (U = 1 eV on Pu)", "starting_structure": "a guess, made by putting other elements into another crystal's structure, and relaxing or resizing it with learned potentials"}, "values": {"is_altermagnet": false, "largest_spin_moment_within_a_sphere_μB": 3.67}, "ground_state": {"method": "r²SCAN+U", "program": "dft", "energy_above_hull_meV_per_atom": 10, "magnetic_order": "antiferromagnetic"}, "notes_on_the_results": {"notes": ["It isn't an altermagnet, since an inversion takes one spin's atoms to the other's, which makes the two spins' bands the same at every k-point. None of the orders that were searched is one."]}}